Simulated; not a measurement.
{"formula": "Fe2I5Br", "space_group": "P1", "property": "magnetic ground state among collinear orders", "method": {"name": "r²SCAN+U+rVV10 (U = 2.5 eV on Fe)", "program": "dft", "known_error": "On oxides and halides with a U in our tests, it told rightly whether a magnet has a net moment or is an antiferromagnet in 158 of 184, missed measured ordered moments by 0.3 μB on average, and gave an order to 10 of 11 that really have none. Its competing phases and elements may have used any of our builds. Put on one zero, their energies agreed within 0.13 meV per atom in nine of ten, but about one magnetic run in fifty ended in another state."}, "notes": ["The moments are spins alone, and a site's is that within a sphere whose radius is about 0.4 of its atom's shortest bond.", "A label such as Fe1 counts that element's sites, in the structure's order.", "The values with spin–orbit coupling rest on a further run, with no atom moved and the spins started along c. All the others leave it out.", "In our tests on five chlorides and bromides, the gap in r²SCAN with a U was up to 1.5 eV too narrow.", "With spin–orbit coupling a gap in r²SCAN+U+rVV10 is usually too narrow, so it needn't be nearer the real one than the gap without."], "caution": "Some of these results are doubtful; see the notes after them.", "values": {"magnetic_order": "antiferromagnetic", "kind_of_order_is_decided_in_this_method": true, "net_moment_μB_per_formula_unit": 0.0, "site_moments_μB": {"Fe1": [3.76, -3.76], "Fe2": [3.73, -3.73], "I1": [0.15, -0.15], "I3": [0.16, -0.16], "I4": [0.15, -0.15], "Br": [0.15, -0.15]}, "with_spin_orbit": {"sizes_of_spin_moments_μB": {"Fe": 3.73, "I": {"from": 0.0, "to": 0.16}, "Br": 0.15}}, "without_it_on_the_same_k_points": {"sizes_of_spin_moments_μB": {"Fe": 3.75, "I": {"from": 0.0, "to": 0.16}, "Br": 0.15}}, "list_of_orders": [{"order": "the ground state's order (spins opposed in all of the Fe1–Fe2 pairs at 4.11 Å, none at 6.01 Å, all at 7.14 Å and none at 7.19 Å)", "energy_meV_per_magnetic_atom": -63}, {"order": "spins opposed in all of the Fe1–Fe2 pairs at 4.11 Å, none at 6.01 Å, none at 7.14 Å and all at 7.19 Å", "energy_meV_per_magnetic_atom": -63}, {"order": "spins opposed in all of the Fe1–Fe2 pairs at 4.11 Å, all at 6.01 Å, all at 7.14 Å and all at 7.19 Å", "energy_meV_per_magnetic_atom": -57}, {"order": "spins opposed in all of the Fe1–Fe2 pairs at 4.11 Å, all at 6.01 Å, none at 7.14 Å and none at 7.19 Å", "energy_meV_per_magnetic_atom": -57}, {"order": "parallel spins", "energy_meV_per_magnetic_atom": 0}]}, "structure": {"cell": {"a": 7.192, "b": 7.214, "c": 7.249, "alpha": 100.56, "beta": 100.34, "gamma": 119.51}, "sites": [["Fe", "1a", 0, 0, 0], ["Fe", "1a", 0.4941, 0.5028, 0.5027], ["I", "1a", 0.0535, 0.7186, 0.1126], ["I", "1a", 0.3879, 0.3923, 0.1117], ["I", "1a", 0.5507, 0.2223, 0.6132], ["I", "1a", 0.7188, 0.0542, 0.1149], ["I", "1a", 0.8889, 0.8882, 0.6097], ["Br", "1a", 0.235, 0.5538, 0.609]], "relaxed_in": "r²SCAN+U+rVV10 (U = 2.5 eV on Fe)", "starting_structure": "a calculated one from the Alexandria database"}, "ground_state": {"method": "r²SCAN+U+rVV10", "program": "dft", "energy_above_hull_meV_per_atom": 131}, "notes_on_the_results": {"notes": ["By their coarse meshes of k-points, the list's energies can be several meV off.", "Spins are opposed in all of the Fe1–Fe2 pairs at 4.10 Å. The spins form alternating (011) layers, 3.9 Å apart.", "This is the lowest state found from 22 collinear starts. The list's distances and energies, per Fe, are from rougher runs with fewer k-points, on the structure relaxed from parallel spins. With the two compared states relaxed and with the full k-points, this state lies 67 meV per Fe below parallel spins. The list leaves out further states, from −40 up."]}}